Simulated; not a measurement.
{"formula": "LaNiAuGe2", "space_group": "I-4m2", "property": "optical response and colour of a metal", "method": {"name": "r²SCAN", "program": "dft", "known_error": "In our tests on 21 metals, its reflectance near 633 nm missed the measured one by 4 percentage points in the median, but by 19 to 28 in copper, TiN and AuAl₂, and in an earlier test by 38 in VN."}, "notes": ["The spectrum is that of independent particles, without local fields or spin–orbit coupling. The free electrons' damping isn't calculated, but taken as 0.1 eV. The transitions between bands are smeared by 0.1 eV, and their lifetimes, which would smooth peaks and dips, are left out.", "A reflectance is a flat surface's at normal incidence, and the colour is that of its mirror reflection in daylight. They and ε are means over polarisations. The film is free-standing and has that mean ε, and the sunlight is AM1.5G. The sphere is far smaller than the wavelength, and a value for a range is a mean over photon energy.", "r²SCAN puts the filled d bands of Au too high, so any transitions from them begin too low, in a true metal by some tenths of an eV. r²SCAN misplaces the f levels of La, so the transitions from or to them are unreliable.", "The lowest plasmon is taken as the first energy at which ε₁ rises through zero with an ε₂ under 2, or under 5 if that zero is sharp. The strongest peak of energy loss can lie far higher. Over 8 eV ε₁ often grazes zero, so the plasmon can be many eV wide, and another zero could have counted. Its energy hasn't been tested against measurement."], "caution": "The crystal's structure or ground state is in some doubt; see the notes after the results.", "structure": {"cell": {"a": 4.319, "c": 10.251}, "sites": [["La", "2a", 0, 0, 0], ["Ni", "2c", 0, 0.5, 0.25], ["Au", "2d", 0, 0.5, 0.75], ["Ge", "4e", 0, 0, 0.3765]], "relaxed_in": "r²SCAN", "starting_structure": "a guess, made by putting other elements into a known structure and scaling its cell"}, "values": {"unscreened_plasma_energy_of_free_electrons_eV": 4.89, "least_unscreened_plasma_energy_over_polarisations_eV": 4.29, "polarisation_of_plasmon_and_onset": "along c", "lowest_plasmon_eV": 13.89, "interband_onset_eV": null, "reflectance_percent": {"450 nm": 47, "550 nm": 48, "633 nm": 45, "650 nm": 45}, "permittivity_at_633_nm": {"ε1": 4.4, "ε2": 15}, "interband_ε2": {"0.5 eV": 26, "0.75 eV": 27, "1 eV": 18, "1.25 eV": 12, "1.5 eV": 13, "2 eV": 15, "3 eV": 10, "5 eV": 9.7}, "colour_CIELAB": {"L*": 74, "a*": -4, "b*": 1, "C*": 4}, "sunlight_absorbed_by_an_opaque_piece_percent": 47, "daylight_through_a_10_nm_film_percent": 27, "width_of_hyperbolic_range_eV": 0.0, "absorption_of_a_small_sphere_in_water_um2_per_um3": {"400 to 700 nm": 17, "700 to 1350 nm": 8.1}, "mean_interband_ε2_from_800_to_2500_nm": 19}, "ground_state": {"method": "r²SCAN", "program": "dft", "energy_above_hull_meV_per_atom": 101, "magnetic_order": "none"}, "notes_on_the_results": {"notes": ["The free electrons' plasma energy is 4.89 eV (4.3 across c and 5.9 along c). The plasmon is given for light polarised along c, where the crystal conducts best. That polarisation's ε₁ first rises through zero at 1.76 eV, but with an ε₂ of 14 that is too damped to count as a plasmon. The lowest zero that is sharp, or has little loss, is the plasmon at 13.89 eV.", "Up to 8 eV, the mean ε₂ of the transitions between bands has local peaks of 17 at 2.3 eV and 13 at 4.6 eV. For light polarised along c, the ε₂ of the transitions between bands is already over 1 at 0.3 eV, the lowest energy that is looked at, so no onset is given. A clear window, in which it stays under 1 just above the plasmon, is looked for only where the plasmon lies under 5 eV.", "The absorption of a small sphere of it in water has no strong, clear peak between 0.5 and 5 eV, but rises to 54 μm² per μm³ by 5 eV. The sphere's plasmon needs ε₁ near −3.5 and a small ε₂.", "From 1.27 eV to 1.75 eV, ε₁ is negative for one polarisation and positive for another, and that is the widest of several such stretches. But to count as hyperbolic it has to be larger in size than ε₂ in both, and no such range is 0.05 eV wide. Within that stretch it comes nearest at 1.45 eV, where ε is 2.5 + 15i across c and −2.1 + 13i along c.", "The remaining notes are on the crystal's structure and ground state.", "The crystal lies 101 meV per atom above another structure of this formula, one built by analogy with a form of LaNiCuGe₂, in space group P4/nmm."]}, "run_times": {"this_property": ["r²SCAN single point with independent-particle optics (5 atoms, 600 k-points, 85 bands, k·p interpolation between the k-points): 3.2 min on 4 vCPUs (Intel Xeon)."]}}